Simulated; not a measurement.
{"formula": "BaYFe2O5", "space_group": "P4/mmm", "property": "orbital make-up of the electronic states", "method": {"name": "r²SCAN+U (U = 2.5 eV on Fe), with Löwdin's projections of the states", "program": "our DFT code", "known_error": "In our tests on eleven compounds of Cr to Ni, VASP's U, which acts on other orbitals than our DFT code's, gave the d states 1 to 9 points more of the valence edge, in one made the lowest empty state another band's, and moved the d states' centre up by up to 0.4 eV and the anion's p down by up to 0.6 in the five where those were compared, while another choice of orbitals often changes a share by 10 to 60% of itself."}, "notes": ["Our DFT code projects the states on free atoms' orbitals, made orthogonal by Löwdin's method, and our own script averages over energy, so counts and shares are approximate.", "A shell's centre is the mean energy of the middle 80% of its filled states, over all its element's atoms, and its marks are the means around their 10% and 90% points. Its count includes its share of the bonds, so a formally empty shell has one too.", "What a shell has below the lowest energy that is counted, as in the 2s bands of N, O and F, is left out, so its count can be short.", "Energies are from the valence-band top, and states are counted down to −12 eV, or −17 for Ba 5p. A shell may have gaps between its marks, so its centre is a mean and needn't be a level. Weight in a distant band can pull a mark far out, and the centre too.", "The U lowers the filled states of the shell that it acts on and raises the empty ones, so these figures depend on its size.", "The shares of the highest filled and the lowest empty state are means over any states that are degenerate with them. Those within 0.3 eV can differ, since a flatter band nearby can outweigh that state.", "The rest of the states lies in shells that aren't named, such as most elements' outer s, or in no orbital, as between the atoms. Most metals' empty p shells aren't projected on, so their neighbours' counts and shares take in part of that weight.", "The empty d shell of Ba is projected on for the shares, and not for the counts.", "The d shells of Ba and Y are wide enough to take in part of the neighbours' states, so their weight in the filled states can be too high.", "These states are calculated without spin–orbit coupling, which would split Ba 5p.", "The remaining notes are on the crystal's structure and ground state.", "A measured crystal that otherwise matches it is reported with a distortion to a lower symmetry, which the calculated one lacks.", "In our tests on oxides, the gap in r²SCAN with a U missed measured ones by 0.5 eV on average, and was about as often too wide as too narrow.", "r²SCAN+U can choose the wrong magnetic order, or give one to a crystal that really has none."], "caution": "The crystal's structure or ground state is in some doubt; see the notes after the results.", "values": {"filled_shells": {"Ba 5p": {"electrons_per_atom": 5.9, "centre_eV": -12.83, "lower_mark_eV": -13.1, "upper_mark_eV": -11.8}, "Y 4d": {"electrons_per_atom": 1.2, "centre_eV": -4.73, "lower_mark_eV": -7.0, "upper_mark_eV": -2.3}, "Fe 3d": {"electrons_per_atom": 5.9, "centre_eV": -6.03, "lower_mark_eV": -7.6, "upper_mark_eV": -2.1}, "O 2p": {"electrons_per_atom": 5.1, "centre_eV": -4.15, "lower_mark_eV": -6.8, "upper_mark_eV": -2.5}}, "shares_within_0.3_eV_of_the_valence_band_top_percent": {"Fe 3d": 55, "O 2p": 29, "Y 4d": 6, "the rest": 11}, "shares_within_0.3_eV_of_the_conduction_band_bottom_percent": {"Fe 3d": 75, "O 2p": 20, "Y 4d": 1, "the rest": 5}, "shares_of_the_highest_filled_state_percent": {"Fe 3d": 53, "O 2p": 32, "Y 4d": 7, "the rest": 7}, "shares_of_the_lowest_empty_state_percent": {"Fe 3d": 77, "O 2p": 17, "the rest": 5}}, "structure": {"cell": {"a": 3.931, "c": 7.463}, "sites": [["Ba", "1a", 0, 0, 0], ["Y", "1b", 0, 0, 0.5], ["Fe", "2h", 0.5, 0.5, 0.2726], ["O", "1c", 0.5, 0.5, 0], ["O", "4i", 0, 0.5, 0.312]], "relaxed_in": "r²SCAN+U (U = 2.5 eV on Fe)", "starting_structure": "a calculated one from the Materials Project"}, "ground_state": {"method": "r²SCAN+U", "program": "our DFT code", "energy_above_hull_meV_per_atom": 36, "magnetic_order": "antiferromagnetic"}, "notes_on_the_results": {"notes": ["The highest energy at which Ba 5p holds most of the states is −12.42 eV, and the next band begins 4.25 eV above that.", "The remaining notes are on the crystal's structure and ground state.", "Another structure of this formula, one from the Materials Project in space group Pmma, lies 17 meV per atom below the crystal.", "The lowest calculated mixture of competing phases rests on the fitted energy of Fe, with which that metal's compounds are usually off by 0.1 eV for each of its atoms, and seldom by over 0.3. Alloys and other metal-rich compounds of Fe are left out in r²SCAN+U, and one of them might lower the mixture."]}, "run_times": {"this_property": ["Our DFT code, r²SCAN+U single point with density of states, 2 runs (18 atoms, 5×5×5 k-mesh, 11×11×11 k-mesh for the density of states, spin-polarised): 40 to 46 s each on 16 vCPUs (AMD EPYC).", "Of these, the runs added for the analysis of the shells (methods run: r²SCAN+U) used 12 vCPU-minutes.", "Of these, the runs added for the analysis of the band edges (methods run: r²SCAN+U) used 11 vCPU-minutes.", "A calculation may also rest on runs that weren't added for it."]}}